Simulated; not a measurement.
{"formula": "Ca2Au3Zn4Sn", "space_group": "P-4m2", "property": "Bader charges", "method": {"name": "r²SCAN, with Bader's analysis of the density", "program": "our DFT code", "known_error": "In our tests on over 100 crystals, our DFT code's and VASP's mean charges of an element differed by 0.01 e in the median, and by about 0.3 e at most, in perchlorates, where our DFT code's match a calculation with all the electrons."}, "notes": ["Sites are numbered by element in the order of the structure's list, and are given only where an element's atoms differ by 0.05 e or more.", "A Bader charge is not an oxidation state: in a salt it's usually smaller, and in an alloy it also counts how the atoms share the space.", "Our own script averages the atoms' charges, and gives any maximum of the density on a bond between two like atoms of a non-metal or metalloid to those atoms.", "Electrons between the atoms, as in an electride, count as an atom's unless the density has a maximum there.", "The values leave out spin–orbit coupling."], "values": {"mean_charges_e": {"Ca": 1.46, "Au": -1.16, "Zn": 0.15, "Sn": -0.05}, "charges_of_unlike_sites_e": {"Au1": -0.99, "Au2": -1.25, "Zn1": 0.29, "Zn2": 0.29, "Zn3": 0.02}, "mean_basin_volumes_Å3": {"Ca": 14.7, "Au": 28.2, "Zn": 16.5, "Sn": 24.6}}, "structure": {"cell": {"a": 4.269, "c": 11.227}, "sites": [["Ca", "2g", 0, 0.5, 0.2552], ["Au", "1a", 0, 0, 0], ["Au", "2g", 0, 0.5, 0.6323], ["Zn", "1c", 0.5, 0.5, 0.5], ["Zn", "1d", 0, 0, 0.5], ["Zn", "2g", 0, 0.5, 0.8546], ["Sn", "1b", 0.5, 0.5, 0]], "relaxed_in": "r²SCAN", "starting_structure": "a calculated one from the Alexandria database"}, "ground_state": {"method": "r²SCAN", "program": "our DFT code", "energy_above_hull_meV_per_atom": 62, "magnetic_order": "none"}, "run_times": {"this_property": ["Our DFT code, r²SCAN single point with Bader charges (10 atoms, 384 k-points): 33 s on 4 vCPUs (AMD EPYC)."]}}